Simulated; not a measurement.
{"formula": "BaCoUS3", "space_group": "Cmcm", "property": "magnetic ground state among collinear orders", "method": {"name": "r²SCAN", "program": "dft", "known_error": "On compounds of Ce, Yb and the actinides in our tests, it told rightly whether a magnet has a net moment or is an antiferromagnet in 29 of 41, and gave moments to 30 of 43 that have no magnetic order. Its competing phases and elements may have used any of our builds. Put on one zero, their energies agreed within 0.13 meV per atom in nine of ten, but about one magnetic run in fifty ended in another state."}, "notes": ["The moments are spins alone, and a site's is that within a sphere whose radius is about 0.4 of its atom's shortest bond.", "A label such as S1 counts that element's sites, in the structure's order.", "The values with spin–orbit coupling rest on a further run, with no atom moved and the spins started along c. All the others leave it out. A small change in an actinide's spin doesn't show that the coupling matters little.", "The polarisation is averaged over about 0.1 eV.", "Moments that are too large can reverse the polarisation's sign, as they do in iron.", "A partly filled 5f shell has several states in r²SCAN, and a calculation can end in one that is up to 0.1 eV per atom above the lowest, with another gap and another ranking of the magnetic orders. In our tests, r²SCAN's volumes for metals with moments on uranium ran from 4% too small to 7% too large.", "The moments on uranium are the spins alone, without the orbital moment, which opposes the spin and is usually as large or larger. The real moments on uranium, and their order, may be quite different, and in many such metals they vanish.", "In our tests r²SCAN made most magnetic metals' net moments too large, a few by over half. A weak moment can be several times too large, and even a large one may not be real.", "r²SCAN puts the magnetic metals Cr, Fe and Co too low in energy beside many of their compounds, so this crystal's energy above the hull may be too high."], "caution": "Some of these results are doubtful; see the notes after them.", "structure": {"cell": {"a": 3.953, "b": 13.697, "c": 10.245}, "sites": [["Ba", "4c", 0, 0.2563, 0.25], ["Co", "4c", 0, 0.5278, 0.25], ["U", "4a", 0, 0, 0], ["S", "4c", 0, 0.9359, 0.25], ["S", "8f", 0, 0.3679, 0.5712]], "relaxed_in": "r²SCAN", "starting_structure": "a calculated one from the Alexandria database"}, "values": {"magnetic_order": "ferrimagnetic", "kind_of_order_is_decided_in_this_method": true, "net_moment_μB_per_formula_unit": 1.0, "magnetisation_T": 0.084, "site_moments_μB": {"Co": -1.65, "U": 2.23, "S1": -0.06, "S2": -0.04}, "with_spin_orbit": {"sizes_of_spin_moments_μB": {"Co": 1.63, "U": 2.08}, "net_spin_moment_μB_per_formula_unit": 0.89}, "without_it_on_the_same_k_points": {"sizes_of_spin_moments_μB": {"Co": 1.65, "U": 2.23}, "net_spin_moment_μB_per_formula_unit": 1.0}, "list_of_orders": [{"order": "the ground state's order (spins opposed in all of the Co–U pairs at 3.26 Å, none of the U–U pairs at 5.12 Å, all of the Co–U pairs at 6.96 Å and none of the Co–Co pairs at 7.13 Å)", "energy_meV_per_magnetic_atom": 0}, {"order": "spins opposed in half of the Co–U pairs at 3.26 Å, none of the U–U pairs at 5.12 Å, none of the Co–U pairs at 6.96 Å and half of the Co–Co pairs at 7.13 Å", "energy_meV_per_magnetic_atom": 54}, {"order": "spins opposed in half of the Co–U pairs at 3.26 Å, none of the U–U pairs at 5.12 Å, all of the Co–U pairs at 6.96 Å and half of the Co–Co pairs at 7.13 Å", "energy_meV_per_magnetic_atom": 54}, {"order": "the ground state's order (spins opposed in all of the Co–U pairs at 3.26 Å, none of the U–U pairs at 5.12 Å, all of the Co–U pairs at 6.96 Å and none of the Co–Co pairs at 7.13 Å) with another filling of the orbitals", "energy_meV_per_magnetic_atom": 63}, {"order": "spins opposed in half of the Co–U pairs at 3.26 Å, all of the U–U pairs at 5.12 Å, half of the Co–U pairs at 6.96 Å and none of the Co–Co pairs at 7.13 Å", "energy_meV_per_magnetic_atom": 71}]}, "ground_state": {"method": "r²SCAN", "program": "dft", "energy_above_hull_meV_per_atom": 79}, "notes_on_the_results": {"notes": ["By their coarse meshes of k-points, the list's energies can be several meV off.", "Spins are opposed in all of the Co–U pairs at 3.26 Å and in none of the Co–Co pairs at 3.95 Å. The pairs that S bridges at over 140° are U–S–U at 5.12 Å (142°), all parallel.", "This is the lowest state found from 17 collinear starts. The list's distances and energies, per Co or U atom, are from rougher runs with fewer k-points, on the structure relaxed from parallel spins. Some spins of a parallel start turned over by themselves, so there is no relaxed parallel state to compare with. The list leaves out further states, from +61 up.", "The minority spin has a gap of 1.04 eV, with the Fermi level within 0.05 eV of its upper edge. DFT can miss strong correlation in the 5f bands of uranium, so the real states at the Fermi level may be quite different.", "The ground state's bands, in r²SCAN, touch or overlap only slightly, and that functional can close a real gap."]}}